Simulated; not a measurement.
{"formula": "Zr2Rh3Cd", "space_group": "P-3m1", "property": "electric field gradients and quadrupole couplings", "method": {"name": "r²SCAN", "program": "dft", "known_error": "In our tests on 74 crystals, 83 quadrupole couplings of various elements lay typically 10% from the measured ones, and within 25% four times in five, though small ones can be far off."}, "notes": ["The gradients are for atoms at rest. Vzz is the tensor's principal value of largest size. A coupling is the size of eQVzz/h, for the isotope's tabulated quadrupole moment Q (Stone, IAEA, INDC(NDS)-0833, 2021). A site's number counts its element's sites in the structure's order."], "caution": "Some of these results are doubtful; see the notes after them.", "values": {"sites": {"Zr": {"Vzz_1e21_V_per_m2": 2.94, "asymmetry": 0.0, "Vzz_axis": "along c (towards a neighbouring Rh)", "isotope": "91Zr", "quadrupole_coupling_size_MHz": 12.5, "highest_NQR_line_MHz": 3.75}, "Rh1": {"Vzz_1e21_V_per_m2": -5.02, "asymmetry": 0.0}, "Rh2": {"Vzz_1e21_V_per_m2": 4.89, "asymmetry": 0.0}, "Cd": {"Vzz_1e21_V_per_m2": -3.84, "asymmetry": 0.0}}}, "structure": {"cell": {"a": 4.589, "c": 5.612}, "sites": [["Zr", "2d", "1/3", "2/3", 0.1879], ["Rh", "1a", 0, 0, 0], ["Rh", "2d", "1/3", "2/3", 0.7029], ["Cd", "1b", 0, 0, 0.5]], "relaxed_in": "r²SCAN", "starting_structure": "a guess, made by putting other elements into another crystal's structure, and relaxing or resizing it with learned potentials"}, "ground_state": {"method": "r²SCAN", "program": "dft", "energy_above_hull_meV_per_atom": 0, "magnetic_order": "none"}, "notes_on_the_results": {"notes": ["At Rh1, Rh2 and Cd, a coarser mesh of k-points may change the gradient by up to a quarter, or by 0.04 × 10²¹ V/m² where it is small."]}, "run_times": {"this_property": ["r²SCAN single point with electric field gradients (6 atoms, 3,888 k-points): 20 s on 16 vCPUs (Intel Xeon).", "r²SCAN single point with electric field gradients (6 atoms, 2,304 k-points): 27 s on 4 vCPUs (Intel Xeon).", "Together these used 7.1 vCPU-minutes."]}}